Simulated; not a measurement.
{"material": "YAg on β-Ga₂O₃(001)", "family": "contacts to zinc oxide and gallium oxide", "design": {"semiconductor": "beta-Ga2O3", "face": "(001)", "contact": "YAg"}, "name": "YAg on β-Ga₂O₃(001)", "semiconductor": "beta-Ga2O3", "semiconductor_face": "(001)", "contact": "YAg", "contact_structure": "relaxed from COD 1509564", "contact_space_group": "Pm-3m", "spin": "none, so any magnetic order is left out", "terminating_element": null, "segregated_element": null, "method": "Periodic cells of alternating semiconductor and contact, each with two interfaces and its own orientation of the contact, which takes the strain. The learned potential PET-MAD chose each cell's endings and arrangement. The DFT code then relaxed all but the semiconductor's middle in r²SCAN (PAW, 480 eV). A barrier joins r²SCAN's Fermi level to the bulk's HSE06 band edges through the electrostatic potential in that middle. It and the interface energy are means of the cell's two interfaces. The interface energy is against the bulk semiconductor and the strained contact, whose strain energy is the learned potential's, at the chemical potentials given, which are in the middle of any range that is left free, and against the pure element for any added atoms. That with no reservoir has each cell at the potentials that favour it least, of those that the two crystals allow. A relaxation has settled once its forces are under 0.12 eV/Å and the next step promises under 0.03 eV, or once they are under 0.35 eV/Å and two steps have gained under 0.03 eV.", "check_against_measurements": {"summary": "This method failed its comparison with measurements on such contacts. Against published electron barriers of 28 contacts on ZnO and β-Ga₂O₃, it was 0.57 eV off (root mean square), and 0.28 eV too low on average. The difference between two contacts was 0.75 eV off, which is worse than the 0.25 eV of predicting none, as it makes barriers vary with the metal far more than measured ones do. Compounds and interface energies are unchecked. That comparison came before the search was made to favour stoichiometric faces, and a rerun of most of its cases was still worse than predicting none. The calculated gaps of ZnO and β-Ga₂O₃ are only 2.50 and 4.19 eV, against a measured 3.35 (as quoted in Allen's thesis, University of Canterbury, 2008) and 4.88 (as quoted by Mock et al., Physical Review B 96, 245205, 2017), so hole barriers are probably too low. So these values are this method's, and aren't known to be a real contact's.", "properties": {}}, "notes": ["every interface is clean and at 0 K; the search lets the outer 3 to 4 Å of each crystal mix, which for a reactive metal can take up most or all of the contact, as that may be only 11 Å thick", "the search is short and can miss the lowest arrangement, and the barriers have no image lowering or band bending", "the k-mesh is shifted to leave out the zone's centre, so states at a band's very edge aren't sampled; a negative barrier means that the Fermi level lies in the band, and its size is rough", "in choosing the cells, any more or less O than a stoichiometric face has was priced at whichever end of the semiconductor's range of chemical potentials favours it least"], "caution": "Some of these results are doubtful; see the notes after them.", "electron_barrier_eV": -0.14, "hole_barrier_eV": 4.32, "hse06_band_gap_eV": 4.19, "interface_energy_J_per_m2": -4.73, "interface_energy_with_no_reservoir_J_per_m2": -2.37, "values_are": "means over the cells", "cells_without_a_result": 0, "barrier_standard_error_eV": 0.27, "barrier_standard_error_is": "from the 0.27 eV by which such a contact's cells usually scatter", "chemical_potentials_against_the_elements_eV": {"Ga": -2.61, "O": -1.74, "Y": -0.34, "Ag": -0.34}, "cells": [{"contact_face": "(110)", "contact_strains_percent": [5.7, -5.2], "area_angstrom2": 37.2, "formula": "Ag9Ga29O49Y13", "electron_barrier_eV": -0.14, "hole_barrier_eV": 4.32, "interface_energy_J_per_m2": -4.73, "rough_electron_barriers_at_the_semiconductors_upper_and_lower_faces_from_the_field_in_its_middle_eV": [-0.07, -0.2], "k_mesh": [4, 4, 1], "largest_force_eV_per_angstrom": 0.081, "relaxation_settled": true, "thickest_mixed_layer_angstrom": 1.9, "contact_atoms": 22, "contact_atoms_over_3.6_angstrom_from_the_semiconductors": 11, "structure_from_the_learned_potential": {"lattice_angstrom": [[-6.077, 0.0, 0.0], [1.519, -6.128, 0.0], [2.455, -3.297, 36.67]], "species": ["Ag", "Y", "Ag", "Y", "O", "Ag", "Y", "Y", "Y", "O", "O", "O", "Ga", "Ga", "O", "O", "Ga", "Ga", "O", "O", "O", "O", "Ga", "Ga", "O", "O", "Ga", "Ga", "O", "O", "O", "O", "Ga", "Ga", "O", "O", "Ga", "Ga", "O", "O", "O", "O", "Ga", "Ga", "O", "O", "Ga", "Ga", "O", "O", "O", "O", "Ga", "Ga", "O", "O", "Ga", "Ga", "O", "O", "O", "O", "Ga", "Ga", "O", "O", "Ga", "Ga", "O", "O", "O", "O", "Ga", "Ga", "O", "O", "Ga", "Ga", "O", "O", "O", "O", "Ga", "Y", "Y", "O", "O", "O", "Y", "Y", "Ag", "Ag", "Y", "Ag", "Y", "Ag", "Y", "Ag", "Y", "Ag"], "cartesian_positions_angstrom": [[0.691, -1.652, -16.001], [-2.323, -2.226, -15.858], [-1.603, -5.452, -15.942], [-4.631, -4.794, -15.417], [-3.543, -3.602, -13.812], [-1.357, -0.622, -13.696], [-4.273, -1.502, -12.978], [-1.528, -3.885, -12.833], [-4.491, -4.77, -11.997], [0.294, -2.865, -11.959], [-2.57, -5.782, -11.528], [0.258, -5.889, -10.651], [-2.909, -2.601, -10.432], [0.118, -2.821, -10.064], [-1.447, -3.792, -9.998], [-4.382, -3.814, -9.848], [-1.462, -5.718, -9.794], [-4.647, -5.616, -9.16], [-2.993, -1.372, -8.966], [0.09, -1.431, -8.875], [-2.99, -5.525, -8.216], [-0.036, -5.503, -8.009], [-4.525, -1.299, -7.452], [-1.549, -1.269, -7.383], [-1.52, -3.174, -7.215], [-4.538, -3.213, -7.203], [-3.012, -4.19, -6.839], [-0.006, -4.11, -6.749], [0.017, -0.964, -6.303], [-3.06, -0.943, -6.286], [-3.033, -4.642, -5.078], [-0.003, -4.646, -5.034], [0.0, -1.377, -4.484], [-3.038, -1.377, -4.484], [-4.557, -2.371, -4.196], [-1.519, -2.371, -4.196], [-4.557, -4.28, -3.866], [-1.519, -4.28, -3.866], [0.0, -0.043, -3.178], [-3.038, -0.043, -3.178], [-3.038, -4.115, -2.462], [0.0, -4.115, -2.462], [-3.038, -6.005, -1.775], [0.0, -6.005, -1.775], [-4.557, -1.787, -1.445], [-1.519, -1.787, -1.445], [-3.038, -2.78, -1.156], [0.0, -2.78, -1.156], [-4.557, -5.652, -0.616], [-1.519, -5.652, -0.616], [-3.038, -3.248, 0.616], [0.0, -3.248, 0.616], [-4.557, -6.119, 1.156], [-1.519, -6.119, 1.156], [-4.557, -0.985, 1.445], [-1.519, -0.985, 1.445], [-4.557, -2.894, 1.775], [-1.519, -2.894, 1.775], [-4.557, -4.785, 2.462], [-1.519, -4.785, 2.462], [-3.038, -2.729, 3.178], [0.0, -2.729, 3.178], [-3.038, -4.619, 3.866], [0.0, -4.619, 3.866], [-4.557, -0.401, 4.196], [-1.519, -0.401, 4.196], [-3.038, -1.394, 4.484], [0.0, -1.394, 4.484], [-4.554, -4.316, 5.089], [-1.521, -4.29, 5.051], [-3.079, -1.671, 6.316], [0.053, -1.691, 6.286], [-1.504, -4.828, 6.766], [-4.579, -4.79, 6.836], [-0.014, -5.702, 7.389], [-3.023, -5.584, 7.515], [-1.513, -1.532, 7.385], [-4.518, -1.436, 7.604], [-1.492, -3.409, 7.939], [-4.619, -3.401, 8.094], [-0.031, -1.257, 8.794], [-2.948, -1.509, 9.024], [-0.077, -3.123, 9.296], [-2.999, -3.782, 9.648], [-1.46, -0.409, 10.328], [-4.542, -4.863, 11.012], [-1.622, -5.138, 11.059], [-0.132, -1.418, 11.841], [-0.138, -3.577, 12.099], [-3.17, -6.057, 12.34], [-3.29, -2.842, 13.244], [-1.558, -0.608, 13.642], [-3.327, -1.317, 15.822], [-1.724, -4.524, 14.878], [1.295, -4.837, 15.662], [-0.243, -2.144, 15.728], [-1.663, -4.045, 17.993], [-2.585, -1.096, 18.662], [-5.64, -0.871, 18.416], [-4.671, -3.739, 18.577]]}, "structure_relaxed_in_r2scan": {"lattice_angstrom": [[-6.077, 0.0, 0.0], [1.519, -6.128, 0.0], [2.162, -4.061, 36.938]], "species": ["Ag", "Y", "Ag", "Y", "O", "Ag", "Y", "Y", "Y", "O", "O", "O", "Ga", "Ga", "O", "O", "Ga", "Ga", "O", "O", "O", "O", "Ga", "Ga", "O", "O", "Ga", "Ga", "O", "O", "O", "O", "Ga", "Ga", "O", "O", "Ga", "Ga", "O", "O", "O", "O", "Ga", "Ga", "O", "O", "Ga", "Ga", "O", "O", "O", "O", "Ga", "Ga", "O", "O", "Ga", "Ga", "O", "O", "O", "O", "Ga", "Ga", "O", "O", "Ga", "Ga", "O", "O", "O", "O", "Ga", "Ga", "O", "O", "Ga", "Ga", "O", "O", "O", "O", "Ga", "Y", "Y", "O", "O", "O", "Y", "Y", "Ag", "Ag", "Y", "Ag", "Y", "Ag", "Y", "Ag", "Y", "Ag"], "cartesian_positions_angstrom": [[1.074, -1.386, -16.332], [-1.95, -1.298, -16.222], [-1.132, -4.437, -16.316], [-4.189, -4.486, -15.582], [-3.638, -3.574, -13.653], [-1.716, -0.089, -13.802], [-4.325, -1.459, -12.93], [-1.478, -3.283, -13.342], [-4.564, -4.77, -12.0], [0.218, -2.825, -11.932], [-2.936, -6.067, -11.15], [0.154, -5.948, -10.653], [-2.95, -2.691, -10.386], [0.016, -2.898, -10.059], [-1.528, -3.865, -9.851], [-4.474, -3.866, -9.831], [-1.55, -5.793, -9.832], [-4.666, -5.715, -9.241], [-3.021, -1.432, -8.894], [0.027, -1.514, -8.842], [-3.059, -5.583, -8.165], [0.015, -5.56, -7.972], [-4.53, -1.328, -7.455], [-1.557, -1.306, -7.396], [-1.53, -3.212, -7.108], [-4.543, -3.228, -7.122], [-3.03, -4.24, -6.848], [-0.003, -4.169, -6.762], [0.013, -0.997, -6.276], [-3.061, -0.945, -6.261], [-3.038, -4.645, -5.044], [-0.001, -4.645, -5.003], [0.0, -1.377, -4.484], [-3.038, -1.377, -4.484], [-4.557, -2.371, -4.196], [-1.519, -2.371, -4.196], [-4.557, -4.28, -3.866], [-1.519, -4.28, -3.866], [0.0, -0.043, -3.178], [-3.038, -0.043, -3.178], [-3.038, -4.115, -2.462], [0.0, -4.115, -2.462], [-3.038, -6.005, -1.775], [0.0, -6.005, -1.775], [-4.557, -1.787, -1.445], [-1.519, -1.787, -1.445], [-3.038, -2.78, -1.156], [0.0, -2.78, -1.156], [-4.557, -5.652, -0.616], [-1.519, -5.652, -0.616], [-3.038, -3.248, 0.616], [0.0, -3.248, 0.616], [-4.557, -6.119, 1.156], [-1.519, -6.119, 1.156], [-4.557, -0.985, 1.445], [-1.519, -0.985, 1.445], [-4.557, -2.894, 1.775], [-1.519, -2.894, 1.775], [-4.557, -4.785, 2.462], [-1.519, -4.785, 2.462], [-3.038, -2.729, 3.178], [0.0, -2.729, 3.178], [-3.038, -4.619, 3.866], [0.0, -4.619, 3.866], [-4.557, -0.401, 4.196], [-1.519, -0.401, 4.196], [-3.038, -1.394, 4.484], [0.0, -1.394, 4.484], [-4.555, -4.303, 5.046], [-1.522, -4.286, 5.012], [-3.074, -1.775, 6.271], [0.032, -1.801, 6.254], [-1.511, -4.783, 6.76], [-4.573, -4.736, 6.828], [-0.005, -5.7, 7.239], [-3.036, -5.638, 7.317], [-1.531, -1.531, 7.389], [-4.51, -1.443, 7.576], [-1.51, -3.432, 7.985], [-4.61, -3.404, 8.136], [-0.042, -1.236, 8.747], [-2.926, -1.421, 8.916], [-0.085, -3.083, 9.294], [-2.997, -3.68, 9.804], [-1.464, -0.364, 10.356], [-4.566, -4.787, 11.017], [-1.644, -5.095, 11.024], [-0.056, -1.365, 11.749], [-0.129, -3.512, 12.137], [-3.154, -6.056, 12.349], [-3.314, -2.85, 13.26], [-1.6, -0.522, 13.545], [-3.101, -1.401, 15.826], [-1.68, -4.508, 14.89], [1.334, -4.76, 15.65], [-0.033, -2.04, 15.39], [-1.596, -4.072, 18.046], [-2.594, -1.154, 18.813], [-5.597, -0.893, 18.254], [-4.526, -3.68, 18.595]]}}], "notes_on_the_results": {"notes": ["in cell 1 one or more of the contact's atoms have at least four O neighbours, as in their oxide, which the mixed layer's thickness can miss; the barrier is that of this reacted interface", "in cell 1 the two interfaces together hold much more O than the semiconductor's formula gives, as the search could add and remove atoms; a real contact with less O to draw on could have another barrier", "at electron barriers under 0.31 eV the Fermi level is inside r²SCAN's own conduction band, whose electrons may hold the barrier up", "in its cell the two crystals have mixed, so the interface isn't abrupt: the barrier there is that of the mixed layer found, and not of the contact's own crystal and face, and the interface energy includes the heat of that reaction, as far as this thin cell and short search let it go", "the search could add or remove atoms at the chemical potentials given, as if from a reservoir, and the interface energy includes what that gained; had the two crystals been their only source, with pure elements left over, the same cells would give −2.37 J/m², or less if those elements reacted in turn", "the valence edge is the highest level on the k-mesh, without spin–orbit coupling, so the gap and the hole barrier may be a little over this method's converged values"]}, "run_times": ["structure search with the learned potential PET-MAD, 2 runs (100 to 214 atoms): 443 to 726 s each on 16 vCPUs (AMD EPYC, Intel Xeon).", "r²SCAN relaxation (100 atoms): 136 s on 16 vCPUs (Intel Xeon).", "r²SCAN single point (100 atoms): 353 s on 16 vCPUs (Intel Xeon)."]}